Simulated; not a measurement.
{"formula": "Ba3Au2In4", "space_group": "C2/m", "property": "Mössbauer parameters", "of": {"nucleus": "197Au"}, "method": {"name": "r²SCAN", "program": "dft", "known_error": "Those of linear gold(I) were 11 to 38% too small, and those of square-planar gold(III) up to 1.9 mm/s off, most of all where the measured one is near zero."}, "notes": ["Spin–orbit coupling is left out, which can move the gradients at and beside Au and In. In our tests it moved some heavy elements' by next to nothing, and Bi's in Bi₂Se₃ by over half.", "The line was fitted to shifts from −1.47 to +2.45 mm/s, so one outside that range may be further off."], "structure": {"cell": {"a": 12.435, "b": 4.909, "c": 9.842, "beta": 111.12}, "sites": [["Ba", "2a", 0, 0, 0], ["Ba", "4i", 0.3137, 0, 0.3625], ["Au", "4i", 0.4017, 0, 0.7329], ["In", "4i", 0.0122, 0, 0.3509], ["In", "4i", 0.2525, 0, 0.9129]], "relaxed_in": "r²SCAN", "starting_structure": "a calculated one from the Alexandria database"}, "values": {"sites": {"Au": {"isomer_shift_mm_per_s": null, "quadrupole_splitting_mm_per_s": 4.11, "Vzz_1e21_V_per_m2": 38.6, "asymmetry": 0.13, "Vzz_axis": "at 89° to its shortest bond (to In)"}}}, "ground_state": {"method": "r²SCAN", "program": "dft", "energy_above_hull_meV_per_atom": 36, "magnetic_order": "none"}, "notes_on_the_results": {"notes": ["The parameters are for atoms at rest. Velocities are for the γ ray of 77.3 keV. The splitting has the sign of eQVzz, for the ground level's tabulated quadrupole moment Q of +547 mb (Stone, IAEA, INDC(NDS)-0833, 2021).", "At Au the isomer shift comes out as +4.91 mm/s.", "By Löwdin's projections in the DFT code, Au's d orbitals hold 9.68 electrons, and dxy + dx²−y² − (dxz + dyz)/2 − dz² is −0.04, with z along the axis of Vzz. These counts move charge from anions to cations, so they compare only between sites with like neighbours, and to about 0.03 electron. A positive imbalance makes Vzz more positive, but uneven p orbitals, which aren't counted, often outweigh it.", "The isomer shift is against a source in Pt, from the density at the nucleus by a straight line that is fitted to the measured shifts of 12 sites. It misses those by nearly a fifth of their range, so the shift isn't given as a value."]}, "run_times": {"this_property": ["r²SCAN single point with electric field gradients (9 atoms, 1,512 k-points): 37 s on 16 vCPUs (Intel Xeon).", "r²SCAN single point with electric field gradients on a coarser k-mesh as a check (9 atoms, 768 k-points): 89 s on 4 vCPUs (Intel Xeon).", "r²SCAN single point (9 atoms, 375 k-points): 19 s on 16 vCPUs (AMD EPYC).", "Together these used 21 vCPU-minutes."]}}